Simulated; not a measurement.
{"material": "amorphous SiO₂/largely crystalline HfO₂ with an oxide layer of 75% P and 25% Nd", "family": "dipole layers between amorphous silica and largely crystalline hafnia", "design": {"dopant": "P", "codopant": "Nd", "share": 25}, "added_cations_1e14_per_cm2": {"Nd": 1.81, "P": 5.44}, "method": "Learned potentials made this structure. NEP89 quenched the two films, and PET-MAD relaxed them, and then, with every mass set to 25 u, melted the middle of the stack at 5000 K, held it at 3200 K for 4.5 ps, cooled it to 1400 K in 9 ps and then to 100 K, and relaxed it. r²SCAN in our DFT code at 500 eV (PAW, Γ point, dipole correction) then relaxed it for up to 12 steps, towards 0.12 eV/Å. Atoms tagged 0 stayed where the potentials put them, and those tagged 2 moved as one body. The undoped stacks' and crystalline oxides' values were calculated beforehand in our DFT code, with the same PAW files. A threshold shift is the vacuum step of a blank, which is the same stack with a layer of HfO₂, less this stack's. The learned potential is poor for open 4f shells, so it melted La in place of Nd, and only the DFT relaxation tells the two apart. There Nd is trivalent, with its 4f electrons held in the core, so their levels are left out of the gap. In trials with P alone, no chain of bonds joined the silica to the hafnia in 3 of 16 cells. The shift of such a cell is that of two separate faces with the oxide between them, and not of a bonded gate stack.", "check_against_measurements": "This method missed its check: for six elements, differences between mean shifts were 0.32 V off, where 0.25 was allowed and predicting no change gives 0.44. That supports a large change's direction, and not its size. The other quantities are unchecked. No measured shift was compared for Nd. No measured shift was compared for P.", "limits": "There is no silicon channel, gate metal or fixed charge, and the layer was put at the interface by hand. The potentials have no explicit long-range electrostatics. PET-MAD's energies favour large dipoles more than r²SCAN's do, so it probably exaggerates differences between layers. The slab's free faces can set its gap. The melt's height is fixed by an assumed volume for each oxide, which the added thickness mostly repeats.", "note": "This is one small glass. Its step scatters from glass to glass by 0.6 to 1.2 V, depending on the layer, so only the mean of many is a prediction. A state's shares are as our DFT code divides it among the atoms, and another division would give other shares.", "caution": "Some of these results are doubtful; see the notes after them.", "zero_of_the_shifts": "The blank only adds HfO₂ to HfO₂, which should shift nothing, yet its vacuum step lies 0.26 ± 0.05 V from that of the stack with no layer, for an unknown cause. So the zero of these shifts is unsure by about that much, and those from the blank were mostly more negative than the measured ones.", "threshold_shift_of_all_cells_V": {"mean": -0.706, "standard_error": 0.099, "cells": 126, "mean_from_the_stack_with_no_layer": -0.432}, "r2SCAN": {"vacuum_step_hafnia_less_silica_eV": -1.958, "slab_gap_eV": 3.377, "highest_filled_state_shares": {"O": 0.94, "Si": 0.03, "Hf": 0.01, "P": 0.0, "Nd": 0.01}, "lowest_empty_state_shares": {"O": 0.46, "Si": 0.0, "Hf": 0.53, "P": 0.01, "Nd": 0.0}, "threshold_shift_V": 0.496, "largest_force_left_eV_per_angstrom": 0.064, "dopants": {"Nd": {"effective_coordination_number": 4.73, "oxygen_bond_angstrom": 2.332, "share_of_its_oxygens_on_Si": 0.2, "share_of_its_oxygens_on_Hf": 0.4}, "P": {"effective_coordination_number": 3.93, "oxygen_bond_angstrom": 1.537, "share_of_its_oxygens_on_Si": 0.17, "share_of_its_oxygens_on_Hf": 0.67}}, "Si_O_Si_bridges": 43, "oxygens_on_one_Si": 10, "O_O_bonds": 0}, "structure_from_the_learned_potentials": {"cell_angstrom": [10.5, 10.5, 30.0], "elements": "O Si O O O O O O O O O O O Si Si Si O O Si Si O O O O Si Si O Si Si O Si O Si O O O O Si O Si Si O O O Si O O O O O Si O O O O O O O Si O Si O Si O O Si Si Si Si O O O Hf O O Hf Hf O O O O O O O O O O O O Hf O O O Hf O Hf O O O O O O Hf O Hf O O Hf Hf Hf O O Hf O O O Hf Hf O O O O Hf O Hf Hf O Hf O Hf O Hf O O Hf Hf O O O Hf O O O Hf O P O O O P O O O P O O O O O Nd O O P O O O Nd P O P", "tags": "01100111000100001100110111110001100100111000001010010110000111100011001111121122222111212221111211212221112211212222112211212122112221122211121211111111111111111111111111", "positions_angstrom": [[9.02, 7.674, 6.034], [7.042, 6.223, 14.632], [2.653, 7.102, 10.885], [6.569, 7.898, 8.644], [5.704, 0.952, 7.686], [3.482, 8.001, 13.125], [6.705, 5.649, 19.394], [2.634, 1.484, 9.951], [7.184, 9.766, 6.096], [5.627, 4.313, 5.468], [6.888, 3.154, 7.353], [4.184, 2.192, 11.872], [9.786, 10.264, 5.994], [10.114, 6.482, 6.372], [3.222, 9.884, 6.314], [6.782, 3.162, 5.725], [10.009, 6.844, 12.326], [1.994, 5.999, 13.36], [4.653, 4.762, 6.734], [9.652, 3.538, 6.009], [5.803, 6.07, 10.429], [0.311, 7.555, 9.967], [3.261, 10.345, 7.866], [5.738, 2.532, 9.742], [5.711, 5.343, 11.873], [1.836, 7.831, 9.677], [1.971, 9.445, 9.73], [9.759, 6.634, 10.776], [9.175, 4.836, 8.631], [6.327, 1.685, 5.234], [5.993, 0.391, 6.162], [7.474, 9.811, 10.42], [4.079, 9.516, 12.915], [0.166, 2.249, 5.867], [3.303, 5.57, 6.309], [7.667, 9.586, 13.157], [5.41, 5.811, 7.7], [2.508, 6.942, 6.726], [4.434, 10.085, 14.348], [5.69, 2.412, 11.353], [7.857, 8.625, 9.372], [2.224, 7.022, 8.319], [3.272, 8.268, 6.234], [9.987, 6.098, 7.964], [8.67, 9.215, 6.525], [1.891, 0.118, 5.693], [8.405, 7.45, 10.33], [4.352, 3.371, 7.57], [6.643, 1.234, 11.921], [10.084, 5.055, 5.562], [0.534, 0.724, 6.396], [9.754, 5.05, 10.181], [1.067, 7.062, 6.015], [2.936, 10.405, 12.175], [6.246, 3.826, 11.88], [8.748, 9.251, 8.146], [8.274, 3.358, 5.153], [9.363, 3.619, 7.592], [5.638, 2.512, 8.159], [5.362, 9.397, 11.919], [6.799, 10.125, 11.85], [4.144, 5.419, 12.237], [1.913, 4.938, 14.601], [4.597, 10.316, 5.594], [0.81, 0.624, 8.026], [6.348, 6.304, 8.9], [2.775, 1.431, 11.589], [3.096, 6.622, 12.345], [2.168, 0.381, 8.916], [7.698, 5.417, 8.895], [9.078, 8.702, 15.039], [7.056, 10.161, 15.586], [0.245, 7.506, 19.496], [3.254, 8.117, 17.604], [8.734, 1.765, 18.919], [1.961, 0.84, 24.414], [5.284, 0.392, 20.712], [1.232, 9.223, 18.509], [3.71, 7.239, 24.846], [3.71, 10.046, 24.787], [7.208, 10.048, 24.794], [7.211, 1.989, 24.845], [3.71, 4.797, 24.792], [7.448, 7.332, 21.166], [7.214, 4.018, 21.285], [3.55, 3.788, 21.216], [8.95, 4.843, 22.838], [9.041, 4.393, 19.146], [8.959, 7.564, 23.031], [8.959, 0.842, 24.417], [5.458, 10.091, 22.833], [2.894, 5.35, 15.828], [8.861, 6.994, 18.876], [7.55, 4.849, 17.722], [3.309, 0.319, 20.552], [1.96, 6.091, 24.419], [8.602, 9.74, 19.35], [5.616, 0.766, 18.411], [8.949, 10.092, 22.833], [5.85, 7.901, 18.029], [7.208, 4.799, 24.8], [5.459, 4.843, 22.838], [5.461, 0.842, 24.418], [6.689, 3.068, 17.79], [5.332, 4.652, 20.723], [10.06, 0.922, 20.667], [3.71, 1.987, 24.844], [0.211, 3.428, 23.319], [2.978, 4.358, 17.52], [2.069, 5.203, 20.813], [1.958, 4.839, 22.836], [9.091, 4.319, 16.466], [3.712, 8.677, 23.316], [1.961, 2.312, 23.027], [5.46, 7.564, 23.033], [1.957, 10.088, 22.832], [7.287, 8.144, 19.384], [8.493, 5.559, 20.822], [0.208, 10.046, 24.784], [0.211, 7.239, 24.844], [0.432, 3.506, 21.181], [0.436, 8.852, 21.009], [0.211, 8.676, 23.315], [2.234, 7.019, 19.829], [7.21, 3.432, 23.322], [10.437, 2.993, 19.401], [7.212, 7.24, 24.847], [3.711, 3.428, 23.318], [4.243, 6.344, 21.044], [0.558, 1.887, 13.962], [0.212, 1.988, 24.844], [8.959, 6.093, 24.422], [5.462, 2.314, 23.033], [8.584, 5.679, 14.417], [4.243, 7.286, 19.275], [5.461, 6.092, 24.423], [8.96, 2.316, 23.031], [0.209, 4.797, 24.79], [5.405, 9.007, 20.231], [1.383, 10.435, 20.281], [4.241, 5.322, 18.733], [1.96, 7.562, 23.029], [1.564, 4.338, 19.018], [7.21, 8.681, 23.319], [9.596, 3.352, 14.207], [5.497, 2.304, 18.385], [2.898, 0.581, 17.06], [0.918, 7.047, 17.548], [0.046, 6.055, 20.855], [9.528, 4.624, 15.04], [4.291, 2.8, 17.599], [7.386, 0.767, 20.832], [1.727, 2.902, 16.964], [7.695, 9.151, 14.682], [1.619, 8.809, 15.876], [6.409, 6.008, 13.174], [1.946, 3.388, 14.337], [1.039, 1.296, 18.583], [6.632, 5.559, 16.044], [4.842, 9.736, 16.473], [0.376, 5.359, 15.122], [6.794, 7.845, 14.814], [8.651, 0.666, 19.965], [0.058, 0.112, 13.398], [0.661, 1.027, 15.943], [5.369, 2.583, 19.9], [0.448, 8.485, 13.681], [1.626, 1.376, 17.07], [1.482, 2.078, 12.212], [1.741, 8.305, 17.269]]}, "structure_after_r2SCAN": {"cell_angstrom": [10.5, 10.5, 30.0], "elements": "O Si O O O O O O O O O O O Si Si Si O O Si Si O O O O Si Si O Si Si O Si O Si O O O O Si O Si Si O O O Si O O O O O Si O O O O O O O Si O Si O Si O O Si Si Si Si O O O Hf O O Hf Hf O O O O O O O O O O O O Hf O O O Hf O Hf O O O O O O Hf O Hf O O Hf Hf Hf O O Hf O O O Hf Hf O O O O Hf O Hf Hf O Hf O Hf O Hf O O Hf Hf O O O Hf O O O Hf O P O O O P O O O P O O O O O Nd O O P O O O Nd P O P", "tags": "01100111000100001100110111110001100100111000001010010110000111100011001111121122222111212221111211212221112211212222112211212122112221122211121211111111111111111111111111", "positions_angstrom": [[9.02, 7.674, 6.034], [7.006, 6.448, 14.525], [2.886, 7.244, 10.801], [6.569, 7.898, 8.644], [5.704, 0.952, 7.686], [3.486, 8.159, 13.126], [6.6, 6.091, 19.196], [2.686, 1.512, 9.889], [7.184, 9.766, 6.096], [5.627, 4.313, 5.468], [6.888, 3.154, 7.353], [4.159, 2.269, 11.854], [9.786, 10.264, 5.994], [10.114, 6.482, 6.372], [3.222, 9.884, 6.314], [6.782, 3.162, 5.725], [9.875, 6.91, 12.362], [1.883, 6.232, 13.17], [4.653, 4.762, 6.734], [9.652, 3.538, 6.009], [5.749, 6.081, 10.399], [0.423, 7.467, 10.1], [3.261, 10.345, 7.866], [5.736, 2.606, 9.738], [5.686, 5.433, 11.869], [1.889, 7.846, 9.672], [1.917, 9.466, 9.721], [9.746, 6.624, 10.809], [9.175, 4.836, 8.631], [6.327, 1.685, 5.234], [5.993, 0.391, 6.162], [7.469, 9.845, 10.386], [4.058, 9.67, 12.863], [0.166, 2.249, 5.867], [3.303, 5.57, 6.309], [7.65, 9.728, 13.089], [5.41, 5.811, 7.7], [2.508, 6.942, 6.726], [4.462, 10.316, 14.242], [5.667, 2.503, 11.346], [7.848, 8.641, 9.359], [2.224, 7.022, 8.319], [3.272, 8.268, 6.234], [9.987, 6.098, 7.964], [8.67, 9.215, 6.525], [1.891, 0.118, 5.693], [8.452, 7.477, 10.277], [4.352, 3.371, 7.57], [6.65, 1.337, 11.874], [10.084, 5.055, 5.562], [0.534, 0.724, 6.396], [9.737, 5.047, 10.195], [1.067, 7.062, 6.015], [2.862, 10.513, 12.149], [6.192, 3.91, 11.924], [8.748, 9.251, 8.146], [8.274, 3.358, 5.153], [9.363, 3.619, 7.592], [5.638, 2.512, 8.159], [5.317, 9.54, 11.834], [6.774, 10.229, 11.783], [4.151, 5.559, 12.345], [1.837, 5.143, 14.386], [4.597, 10.316, 5.594], [0.81, 0.624, 8.026], [6.348, 6.304, 8.9], [2.751, 1.529, 11.525], [3.134, 6.797, 12.311], [2.168, 0.381, 8.916], [7.698, 5.417, 8.895], [9.063, 8.879, 14.968], [7.065, 10.369, 15.517], [0.146, 7.881, 19.218], [3.174, 8.488, 17.335], [8.707, 2.072, 18.594], [1.862, 1.256, 24.172], [5.217, 0.738, 20.459], [1.149, 9.592, 18.226], [3.611, 7.655, 24.604], [3.611, 10.462, 24.545], [7.11, 10.464, 24.552], [7.113, 2.405, 24.603], [3.612, 5.212, 24.55], [7.401, 7.764, 20.911], [7.097, 4.418, 21.054], [3.442, 4.179, 20.975], [8.852, 5.259, 22.596], [8.94, 4.739, 19.036], [8.86, 7.98, 22.789], [8.861, 1.258, 24.175], [5.36, 10.507, 22.591], [2.866, 5.597, 15.566], [8.763, 7.305, 18.567], [7.52, 5.233, 17.577], [3.241, 0.62, 20.31], [1.862, 6.506, 24.177], [8.583, 10.056, 19.087], [5.582, 1.132, 18.17], [8.85, 10.507, 22.591], [5.747, 8.269, 17.757], [7.109, 5.214, 24.558], [5.36, 5.258, 22.596], [5.363, 1.257, 24.176], [6.66, 3.458, 17.702], [5.222, 5.044, 20.477], [9.987, 1.302, 20.409], [3.611, 2.403, 24.602], [0.112, 3.843, 23.077], [2.935, 4.682, 17.283], [1.949, 5.567, 20.551], [1.859, 5.254, 22.594], [9.083, 4.545, 16.414], [3.613, 9.092, 23.074], [1.862, 2.728, 22.785], [5.362, 7.98, 22.791], [1.859, 10.503, 22.589], [7.208, 8.486, 19.096], [8.406, 5.962, 20.629], [0.109, 10.462, 24.542], [0.112, 7.655, 24.602], [0.36, 3.894, 20.935], [0.355, 9.234, 20.74], [0.112, 9.092, 23.073], [2.124, 7.376, 19.56], [7.112, 3.848, 23.08], [10.353, 3.358, 19.16], [7.113, 7.656, 24.605], [3.612, 3.843, 23.076], [4.139, 6.746, 20.803], [0.44, 2.084, 13.763], [0.113, 2.403, 24.602], [8.86, 6.509, 24.18], [5.364, 2.73, 22.791], [8.556, 5.929, 14.409], [4.147, 7.648, 19.02], [5.363, 6.508, 24.18], [8.862, 2.731, 22.788], [0.11, 5.213, 24.548], [5.344, 9.36, 19.972], [1.306, 10.795, 20.005], [4.159, 5.671, 18.527], [1.862, 7.977, 22.787], [1.463, 4.687, 18.745], [7.111, 9.097, 23.077], [9.502, 3.576, 14.123], [5.449, 2.67, 18.189], [2.885, 0.874, 16.869], [0.834, 7.408, 17.286], [-0.054, 6.464, 20.612], [9.486, 4.837, 14.968], [4.28, 3.16, 17.356], [7.329, 1.103, 20.519], [1.774, 3.2, 16.688], [7.678, 9.339, 14.618], [1.522, 9.132, 15.591], [6.469, 6.205, 13.045], [1.854, 3.605, 14.082], [1.016, 1.666, 18.348], [6.532, 5.781, 15.911], [4.847, 10.081, 16.359], [0.347, 5.547, 15.023], [6.754, 8.055, 14.731], [8.603, 1.001, 19.663], [-0.081, 0.316, 13.244], [0.642, 1.318, 15.75], [5.242, 2.915, 19.702], [0.321, 8.669, 13.532], [1.626, 1.688, 16.846], [1.424, 2.203, 12.038], [1.66, 8.664, 16.993]]}, "notes_on_the_results": {"known_limit": "Where our DFT code holds a lanthanide's 4f shell in the core, it uses pslibrary's PAW files with an added f projector. That projector was set by agreement with VASP, so a repeat in VASP isn't wholly independent. "}, "run_times": ["melt and quench of 2 cells with the learned potential PET-MAD, 64 runs (170 atoms): 2,519 to 5,143 s each on 4 vCPUs (AMD EPYC, Intel Xeon).", "r²SCAN relaxation in our DFT code, 127 runs (170 atoms): 147 to 1,183 s each on 16 vCPUs (AMD EPYC, Intel Xeon).", "HSE06 single point in our DFT code, 4 runs (170 atoms): 701 to 963 s each on 16 vCPUs (Intel Xeon).", "r²SCAN relaxation in our DFT code (170 atoms): 905 s on 16 vCPUs (Intel Xeon)."]}